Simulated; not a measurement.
{"formula": "C5H9N2NaO6", "space_group": "P-1", "property": "refractive index and optical absorption", "method": {"name": "r²SCAN+rVV10 by independent particles, moved to HSE06's gap, without excitons, local fields, phonons or spin–orbit coupling", "program": "dft", "known_error": "In our tests on 54 crystals with direct gaps over 1.2 eV, it missed the refractive index measured below the gap by 3% on average, while Abbe numbers were about a quarter too high, and absorption near the edge was often only half the measured."}, "notes": ["Local fields would lower the index and the absorption most for light polarised perpendicular to its chains.", "The onsets share the error of HSE06's gap. In our tests on 150 semiconductors to which it gave 1 to 4 eV, HSE06 missed the measured gap by 0.3 eV on average, and was up to about 1 eV too narrow in ionic ones.", "Coordinates of k are in the reciprocal axes of the conventional cell.", "The remaining notes are on the crystal's structure and ground state.", "The gap in r²SCAN+rVV10 is typically 20 to 30% too narrow, by our tests."], "structure": {"cell": {"a": 6.319, "b": 6.742, "c": 10.869, "alpha": 74.98, "beta": 77.78, "gamma": 77.07}, "sites": [["Na", "2i", 0.2432, 0.0985, 0.4498], ["C", "2i", 0.2557, 0.35, 0.9231], ["C", "2i", 0.3006, 0.7751, 0.0858], ["C", "2i", 0.3329, 0.2779, 0.038], ["C", "2i", 0.404, 0.3618, 0.803], ["C", "2i", 0.4385, 0.7835, 0.9669], ["O", "2i", 0.0325, 0.9239, 0.3659], ["O", "2i", 0.0913, 0.4006, 0.3214], ["O", "2i", 0.1402, 0.8794, 0.863], ["O", "2i", 0.3373, 0.4336, 0.6953], ["O", "2i", 0.4747, 0.7681, 0.5003], ["O", "2i", 0.4645, 0.8866, 0.747], ["N", "2i", 0.3444, 0.854, 0.8526], ["N", "2i", 0.374, 0.7069, 0.197], ["H", "2i", 0.0373, -0.0054, 0.7076], ["H", "2i", 0.0621, 0.5313, 0.6822], ["H", "2i", 0.0818, 0.4039, 0.9198], ["H", "2i", 0.1248, 0.8295, 0.089], ["H", "2i", 0.1539, 0.828, 0.3286], ["H", "2i", 0.1758, 0.5123, 0.2988], ["H", "2i", 0.2251, 0.2723, 0.1305], ["H", "2i", 0.4272, 0.6588, 0.5724], ["H", "2i", 0.466, 0.3017, 0.5717]], "relaxed_in": "r²SCAN+rVV10", "starting_structure": "a measured one from the Crystallography Open Database"}, "values": {"refractive_index_at_long_wavelengths": 1.76, "electronic_permittivity": 3.15, "refractive_index_at_589_nm": 1.86, "refractive_index_at_589_nm_by_polarisation": {"at 3° from b": 1.46, "at 30° from a": 1.79, "at 24° from c": 2.34}, "birefringence_at_long_wavelengths": 0.628, "birefringence_at_589_nm": 0.875, "abbe_number": 7.2, "onset_of_direct_absorption_at_1_per_μm_eV": 3.19, "onset_above_band_gap_eV": 0.23, "onset_of_direct_absorption_at_10_per_μm_eV": 3.26, "direct_absorption_at_589_nm_per_μm": 0, "efficiency_of_an_ideal_solar_cell_0.5_μm_thick_by_direct_absorption_percent": 3.4}, "ground_state": {"method": "r²SCAN+rVV10", "program": "dft", "energy_above_hull_meV_per_atom": 273, "magnetic_order": "none"}, "notes_on_the_results": {"notes": ["Every transition is moved up by 0.73 eV, which makes the least direct gap 2.99 eV, as in HSE06. The band gap in HSE06 is 2.96 eV, and without phonons nothing is absorbed between the two.", "The transition across r²SCAN+rVV10's least direct gap, at the zone-boundary point k = (0, 0, 0.5), is forbidden or nearly so: its Kane energy 2|p|²/m is under 0.01 eV. The first transition at that point whose mean Kane energy is 1 eV or more lies 0.37 eV higher.", "Some polarisation reaches 1 per μm at 3.03 eV, and each has done so by 3.76 eV. But they don't all reach it at once until 4.76 eV.", "Up to 10 eV, the mean ε₂, smoothed, has 6 peaks, of which the lowest in energy and the most prominent are 9.3 at 3.4 eV, 2.4 at 5.6 eV, 1.8 at 6.2 eV and 2.0 at 8.0 eV.", "The mean indices, the absorption, its onsets and the efficiency are from n and k averaged over the three principal polarisations, whose permittivities are the eigenvalues of the complex tensor. The electronic permittivity is the mean of those eigenvalues in the static limit, and so needn't be the mean index squared.", "Sunlight (AM1.5G) offers 2.1 mA/cm² above the band gap of 2.96 eV, of which a film 500 nm thick on a mirror, with no reflection at its front, absorbs 1.4. With only the radiative loss of a perfect absorber with that gap, a film's efficiency would be 3.4%.", "At photon energies where a polarisation has a negative ε₁ and an ε₂ under 0.05, it reflects light and hardly absorbs it, so its k counts as zero in the absorption, the onsets and the efficiency. Part of the solar current comes from photon energies at which a polarisation has a negative ε₁, and a flat face would reflect over 90% of its light. Leaving those k out would lower the efficiency from 3.4 to 2.9%.", "The remaining notes are on the crystal's structure and ground state.", "Its volume ends 6% smaller than in the measured structure from which it began. The calculation leaves out thermal and zero-point expansion."]}, "run_times": {"this_property": ["HSE06 single point with band energies (46 atoms, 24 k-points, bands at 4 k-points): 28 s on 32 vCPUs (AMD EPYC).", "r²SCAN+rVV10 single point with independent-particle optics, 2 runs (46 atoms, 48 k-points): 25 s (1 k-point for the optics, 59 empty bands) and 4.2 min (108 empty bands) on 16 vCPUs (AMD EPYC).", "Together these used 89 vCPU-minutes."]}}